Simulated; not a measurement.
{"formula": "La5Rh2Sn", "space_group": "I4/mcm", "property": "plasma frequency and Fermi velocity", "method": {"name": "r²SCAN", "program": "The DFT code and BoltzTraP2 26.3.1", "known_error": "In our tests on 28 metals, its plasma frequencies missed the measured ones by 13% in the median and were mostly too high, most of all in the magnets Fe and FeSn, at 1.7 and 2.6 times the measured."}, "notes": ["BoltzTraP2 interpolated the bands from 851 irreducible k-points. The sums over the Fermi surface are at 300 K, without spin–orbit coupling. The plasma frequency is Drude's, unscreened. All electrons are taken to have one mean free path λ, which isn't calculated. Correlations that make electrons heavier are left out.", "These are the figures of the magnetic order that is given, and can change much with that order."], "caution": "The crystal's structure or ground state is in some doubt; see the notes after the results.", "structure": {"cell": {"a": 8.135, "c": 14.093}, "sites": [["La", "4c", 0, 0, 0], ["La", "16l", 0.1603, 0.6603, 0.1345], ["Rh", "8h", 0.3584, 0.8584, 0], ["Sn", "4a", 0, 0, 0.25]], "relaxed_in": "r²SCAN", "starting_structure": "a calculated one from the Alexandria database"}, "values": {"plasma_frequency_eV": 2.07, "rms_fermi_velocity_1e5_m_per_s": 2.48, "resistivity_times_mean_free_path_1e-16_ohm_m2": 31.7, "lowest_plasma_frequency_eV": 1.61, "highest_plasma_frequency_eV": 2.27, "resistivity_times_mean_free_path_along_best_axis_1e-16_ohm_m2": 27.5, "resistivity_times_mean_free_path_along_worst_axis_1e-16_ohm_m2": 45.8, "spin_polarisation_of_current_percent": 1}, "ground_state": {"method": "r²SCAN", "program": "dft", "energy_above_hull_meV_per_atom": 22, "magnetic_order": "ferromagnetic"}, "notes_on_the_results": {"notes": ["The plasma frequency is 2.27 eV in the ab plane and 1.61 along c, with a root mean square of 2.07.", "The resistivity times λ is 27.5 × 10⁻¹⁶ Ω m² in the ab plane and 45.8 along c, with a harmonic mean of 31.7.", "The mean plasma frequency is 1.47 eV for the majority spin and 1.46 eV for the minority spin, which add in squares. In these sums the two spins have 0.30 and 0.48 states per eV and atom, with root-mean-square velocities of 2.83 and 2.23 × 10⁵ m/s. With one relaxation time, the current's spin polarisation is 1%, in favour of the majority spin.", "The remaining notes are on the crystal's structure and ground state.", "DFT often gives a metal weak moments that the real one lacks, so this one's may not be real."]}, "run_times": {"this_property": ["r²SCAN single point with band energies, 10 runs (16 atoms, 200 k-points, spin-polarised): from 64 s (bands at 27 k-points) to 3.4 min (bands at 320 k-points) on 16 vCPUs (AMD EPYC), summing to 25 min.", "BoltzTraP2, band interpolation and Boltzmann transport, 5 runs (16 atoms): from 3 s (19 bands, 27 irreducible k-points) to 11 s (21 bands, 851 irreducible k-points) on 4 vCPUs (Intel Xeon), summing to 25 s.", "Together these used 6.6 vCPU-hours."]}}